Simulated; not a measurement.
{"formula": "Mg2(PO4)Cl", "space_group": "Pna2_1", "property": "electronic permittivity and Born charges", "method": {"name": "HSE06 perturbation theory, with the ions held, on the structure from r²SCAN", "program": "dft", "known_error": "In our tests of HSE06 on 19 crystals without moments, the electronic permittivity was typically 2% from the measured one, and at worst 35% too low."}, "notes": ["The indices and the reflectance, at normal incidence, hold well below the gap and above the vibrations, and the polarisability is by Clausius and Mossotti's relation. A single permittivity is a mean over directions, and the single index and the reflectance follow from the mean electronic permittivity. The principal indices are listed lowest first, and the birefringence is their spread.", "Tensors have x along a and y in the plane of a and b, and a Born tensor is that of the atom at its site's listed position, with a row for each direction of the field. An element's sites are numbered in the structure's order.", "The structure's stability wasn't tested in HSE06.", "The remaining notes are on the crystal's structure and ground state.", "The gap in r²SCAN is typically 20 to 30% too narrow, by our tests."], "values": {"electronic_permittivity": 2.6, "refractive_index": 1.61, "principal_refractive_indices": [1.607, 1.611, 1.622], "birefringence": 0.015, "reflectance_below_the_gap": 0.055, "electronic_polarisability_Å3_per_formula_unit": 8.68, "electronic_permittivity_tensor": [[2.58, 0, 0], [0, 2.63, 0], [0, 0, 2.6]], "born_charges_e": [{"site": "Mg1", "mean": 2.21, "tensor": [[2.18, -0.1, 0.02], [-0.03, 2.33, 0.01], [0, 0.18, 2.12]]}, {"site": "Mg2", "mean": 2.16, "tensor": [[2.07, 0.12, 0.07], [0.04, 2.23, 0.03], [0.15, -0.13, 2.2]]}, {"site": "P", "mean": 3.33, "tensor": [[3.28, 0.06, 0.03], [0.08, 3.31, -0.06], [0.14, -0.03, 3.38]]}, {"site": "O1", "mean": -1.68, "tensor": [[-2.06, 0.04, -0.25], [-0.01, -1.37, 0.04], [-0.23, 0.03, -1.61]]}, {"site": "O2", "mean": -1.69, "tensor": [[-1.27, -0.06, 0.18], [-0.06, -1.43, 0.02], [0.17, -0.02, -2.35]]}, {"site": "O3", "mean": -1.66, "tensor": [[-1.6, -0.44, -0.06], [-0.43, -1.96, 0.36], [-0.09, 0.29, -1.4]]}, {"site": "O4", "mean": -1.65, "tensor": [[-1.61, 0.42, -0.05], [0.41, -1.93, -0.35], [-0.11, -0.28, -1.43]]}, {"site": "Cl", "mean": -1.02, "tensor": [[-0.98, -0.06, 0.29], [-0.02, -1.19, 0.01], [0.28, 0.04, -0.91]]}]}, "structure": {"cell": {"a": 10.961, "b": 7.913, "c": 4.812}, "sites": [["Mg", "4a", 0.1213, 0.0978, 0], ["Mg", "4a", 0.1276, 0.6644, 0.007], ["P", "4a", 0.167, 0.88, 0.4516], ["O", "4a", 0.0425, 0.8781, 0.2945], ["O", "4a", 0.1521, 0.8808, 0.7679], ["O", "4a", 0.2305, 0.0405, 0.3457], ["O", "4a", 0.2335, 0.7215, 0.3465], ["Cl", "4a", 0.0623, 0.3775, 0.2544]], "relaxed_in": "r²SCAN", "starting_structure": "a calculated one from the Materials Project"}, "ground_state": {"method": "r²SCAN", "program": "dft", "energy_above_hull_meV_per_atom": 3, "magnetic_order": "none"}, "run_times": {"this_property": ["HSE06 single point (32 atoms, 8 k-points): 31 s on 16 vCPUs (Intel Xeon).", "HSE06 DFPT permittivity and Born charges with their ground state (32 atoms, 8 k-points, further k-points of its own for the field's response): 3.0 min on 16 vCPUs (Intel Xeon).", "Together these used 55 vCPU-minutes."]}}